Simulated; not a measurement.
{"material": "amorphous Sc₀.₈Zr₀.₂O₁.₆ on monolayer WSe₂", "family": "amorphous insulators on monolayer channels", "design": {"channel": "WSe2", "host": "Sc", "guest": "Zr", "share": 0.2, "nitrogen": 0}, "what": "one periodic stack of amorphous Sc₀.₈Zr₀.₂O₁.₆ and monolayer WSe₂, with two interfaces", "formula": "Sc40W12Zr10H8O84Se24", "method": "A stack is periodic, with one perfect trigonal prismatic sheet of 12 formula units between the two faces of a film of the insulator. The film was melted and quenched alone by the learned potential PET-MAD, with every mass set to 25 u, and four hydrogens on each face, which extra anions balance (two H₂O in an oxide). Restraints kept it within 21 Å, the anions apart, and each hydrogen on an anion near its face. That potential, with D3's dispersion, laid the sheet on the film and set the stack's height. Then r²SCAN+rVV10 relaxed its atoms for up to about eight steps at Γ, and r²SCAN at one other k-point lined up the sheet and the film's middle by the potentials at their atoms. The insulator's edges are medians over 6 cells of the glass alone, which PET-MAD quenched and r²SCAN relaxed. They are from PBE0 with 1/ε∞ of exact exchange, in one snapshot of PET-MAD's zero-point and 300 K vibrations. The sheet is cut from the 2H crystal, as r²SCAN+rVV10 relaxes that. Its edges are the free sheet's in HSE06, each moved as spin–orbit coupling moves r²SCAN's. The code is our DFT code, but for the crystal, the spin–orbit shifts and the glass's ε∞, which are VASP's.", "check_against_measurements": {"summary": "This method failed its check, against 20 barriers for holes by photoemission on MoS₂ and WS₂ of one or more layers. A change of insulator was 1.31 eV off (root mean square), where 0.5 was allowed and predicting no change gives 1.28. The values were 1.0 eV off, and the worst, one each of TiO₂ and ZnO, 2.5 eV. Three changes of channel on silica were 0.95 eV off, against 0.57. Six conduction edges by internal photoemission were from 0.4 eV too low to 1.4 eV too high. These figures are from before hydrogen was tethered to the anions in the melt. The channel's gap, which the barrier for electrons subtracts, is unchecked, as are the density, the permittivity and the bonds.", "properties": {}}, "caveats": ["The barriers rest on the dipoles of the film's faces, which the potential and the assumed amount of hydrogen set, and the standard errors leave that out. The potential feels no long-range field, and nothing keeps a film unpolarised. So a stack's barriers are for the film's middle, between faces whose own can differ by 2 eV. An insulator that is grown on a sheet may meet it quite differently, and its screening of the sheet's gap isn't included.", "A stack has a gap if r²SCAN gives it over 0.3 eV at its one k-point. The others are averaged in, and the mean is unsound if they are the majority.", "By our own rule, a cell is partly crystallised if its cations' strongest Bragg peak is over half a perfect crystal's. Glassy ones have 0.15 to 0.4 of it, and some lie between.", "The hybrid's gaps of these glasses can miss those of real films by about 2 eV either way. Silica's is 9.9 eV against a measured 8.9 (Afanas'ev and Stesmans, 2000).", "The quick quench leaves defects in some films, such as molecules of water, or silicon with under four anions."], "this_stack": {"electron_barrier_ev": 1.23, "hole_barrier_ev": 2.756, "r2scan_gap_at_one_k_point_ev": 2.263}, "mean_of_all_stacks": {"electron_barrier_ev": 1.737, "hole_barrier_ev": 2.249, "percent_with_a_gap": 100.0}, "partly_crystallised": false, "strongest_bragg_peak_of_the_cations": 0.217, "closest_pair_across_without_hydrogen": {"atoms": "Se–O", "angstrom": 2.91}, "hydrogens_on_no_anion": 0, "quench_ps": 14.4, "structure_from_learned_potential": {"lattice_angstrom": [[11.424, 0.0, 0.0], [-5.712, 9.894, 0.0], [0.0, 0.0, 23.877]], "sites_fractional": [["W", 0.1659, 0.6665, 0.0566], ["Se", 0.8316, 0.3315, 0.9884], ["Se", 0.8329, 0.3336, 0.1269], ["W", 0.3321, 0.0003, 0.0566], ["Se", 0.9995, 0.6683, 0.9883], ["Se", 0.9994, 0.667, 0.1266], ["W", 0.1661, 0.1667, 0.0571], ["Se", 0.8332, 0.8337, 0.9873], ["Se", 0.8315, 0.8333, 0.1263], ["W", 0.3326, 0.4995, 0.0565], ["Se", 0.001, 0.1674, 0.9872], ["Se", 0.9994, 0.1665, 0.1268], ["W", 0.4999, 0.8335, 0.0562], ["Se", 0.1653, 0.4995, 0.9872], ["Se", 0.1665, 0.5004, 0.1264], ["W", 0.4987, 0.3332, 0.0569], ["Se", 0.1659, 0.0004, 0.987], ["Se", 0.1661, 0.0005, 0.1267], ["W", 0.6655, 0.6664, 0.0563], ["Se", 0.3324, 0.3324, 0.987], ["Se", 0.3324, 0.3339, 0.1267], ["W", 0.8338, 0.0009, 0.0564], ["Se", 0.499, 0.6662, 0.9864], ["Se", 0.4992, 0.6671, 0.1258], ["W", 0.6658, 0.1659, 0.0574], ["Se", 0.3325, 0.8334, 0.9867], ["Se", 0.3322, 0.8331, 0.1253], ["W", 0.8323, 0.5, 0.0571], ["Se", 0.4999, 0.1665, 0.9876], ["Se", 0.4988, 0.1666, 0.1264], ["W", 0.9995, 0.8347, 0.0573], ["Se", 0.6663, 0.4993, 0.987], ["Se", 0.6654, 0.5005, 0.1261], ["W", 0.9997, 0.3327, 0.0572], ["Se", 0.6666, 0.0009, 0.9868], ["Se", 0.6672, 0.9997, 0.1255], ["O", 0.2381, 0.0442, 0.521], ["Sc", 0.904, 0.9513, 0.4522], ["O", 0.4055, 0.7448, 0.4877], ["O", 0.1362, 0.1051, 0.8377], ["O", 0.7437, 0.5373, 0.4825], ["Zr", 0.3293, 0.5051, 0.7894], ["O", 0.0432, 0.0366, 0.2947], ["O", 0.404, 0.9556, 0.5542], ["Sc", 0.5004, 0.2952, 0.6575], ["O", 0.2681, 0.6961, 0.737], ["Sc", 0.2724, 0.6623, 0.6442], ["O", 0.1788, 0.7889, 0.4727], ["O", 0.9429, 0.2262, 0.8629], ["Zr", 0.3322, 0.2032, 0.8049], ["O", 0.8082, 0.8884, 0.6538], ["Sc", 0.9734, 0.5625, 0.5946], ["Sc", 0.2338, 0.9671, 0.4341], ["Zr", 0.8779, 0.3472, 0.8316], ["O", 0.1542, 0.8193, 0.8147], ["O", 0.2808, 0.1423, 0.3707], ["O", 0.1655, 0.3644, 0.3459], ["O", 0.6968, 0.628, 0.7435], ["O", 0.7263, 0.7805, 0.4438], ["O", 0.7053, 0.3237, 0.4016], ["Zr", 0.5253, 0.9586, 0.4871], ["O", 0.9801, 0.5341, 0.4514], ["O", 0.9044, 0.23, 0.7485], ["O", 0.3797, 0.392, 0.832], ["O", 0.7138, 0.5109, 0.2642], ["O", 0.5236, 0.1551, 0.6186], ["Sc", 0.9937, 0.1484, 0.3392], ["Sc", 0.202, 0.8606, 0.5666], ["Sc", 0.1324, 0.0925, 0.5714], ["O", 0.6732, 0.8573, 0.746], ["O", 0.5118, 0.9922, 0.7256], ["Sc", 0.4726, 0.8058, 0.7433], ["O", 0.7159, 0.761, 0.307], ["O", 0.8824, 0.2343, 0.3281], ["Sc", 0.4974, 0.9662, 0.6339], ["O", 0.9815, 0.7279, 0.5479], ["Sc", 0.2493, 0.2903, 0.4052], ["O", 0.2286, 0.4323, 0.4614], ["O", 0.6628, 0.996, 0.43], ["Sc", 0.1969, 0.0056, 0.3031], ["O", 0.5473, 0.4915, 0.6467], ["O", 0.9752, 0.0341, 0.752], ["O", 0.1249, 0.4281, 0.7947], ["Zr", 0.6688, 0.5252, 0.5633], ["Sc", 0.3458, 0.4322, 0.658], ["Sc", 0.0296, 0.2778, 0.4863], ["Zr", 0.0485, 0.3184, 0.6052], ["O", 0.4399, 0.0749, 0.4498], ["O", 0.4841, 0.7791, 0.6508], ["Sc", 0.7942, 0.3616, 0.4787], ["Sc", 0.141, 0.1039, 0.693], ["O", 0.3341, 0.0125, 0.2474], ["Sc", 0.0274, 0.4464, 0.7195], ["O", 0.4271, 0.148, 0.8566], ["O", 0.6937, 0.3426, 0.6846], ["O", 0.8247, 0.6149, 0.6331], ["O", 0.9321, 0.4994, 0.8852], ["O", 0.0054, 0.1395, 0.6421], ["Sc", 0.9478, 0.6886, 0.4606], ["O", 0.9364, 0.9677, 0.5407], ["Sc", 0.652, 0.8408, 0.3735], ["Sc", 0.0061, 0.4134, 0.3761], ["O", 0.2876, 0.8592, 0.6504], ["O", 0.8486, 0.8192, 0.8465], ["Zr", 0.0475, 0.2108, 0.8012], ["Sc", 0.4557, 0.1565, 0.5334], ["Sc", 0.7741, 0.4777, 0.3415], ["O", 0.2977, 0.7173, 0.2933], ["Sc", 0.6278, 0.5794, 0.4291], ["Sc", 0.3577, 0.404, 0.5185], ["O", 0.1618, 0.2712, 0.5482], ["O", 0.4316, 0.5786, 0.7172], ["O", 0.5049, 0.8763, 0.2276], ["Zr", 0.1927, 0.6113, 0.4822], ["O", 0.9259, 0.3758, 0.6411], ["O", 0.0593, 0.6248, 0.6738], ["Sc", 0.7058, 0.141, 0.3688], ["O", 0.4752, 0.6907, 0.8169], ["O", 0.8841, 0.1941, 0.5537], ["Sc", 0.8016, 0.0067, 0.5857], ["Sc", 0.4922, 0.2397, 0.3897], ["O", 0.6441, 0.1812, 0.5193], ["O", 0.0217, 0.8824, 0.4236], ["Sc", 0.8222, 0.0356, 0.708], ["Sc", 0.9045, 0.8104, 0.6055], ["O", 0.857, 0.9728, 0.3718], ["O", 0.0483, 0.8072, 0.2989], ["Sc", 0.83, 0.5708, 0.7154], ["O", 0.6871, 0.711, 0.5844], ["O", 0.9759, 0.7677, 0.7347], ["Sc", 0.7342, 0.2511, 0.6071], ["O", 0.6847, 0.2358, 0.8207], ["O", 0.6201, 0.9165, 0.5503], ["Zr", 0.3191, 0.5695, 0.3304], ["O", 0.408, 0.325, 0.4517], ["O", 0.4054, 0.5327, 0.2671], ["O", 0.0585, 0.4437, 0.5361], ["Sc", 0.904, 0.8308, 0.3352], ["O", 0.788, 0.4253, 0.5629], ["O", 0.2902, 0.2318, 0.639], ["Sc", 0.0346, 0.9137, 0.7997], ["O", 0.571, 0.4399, 0.358], ["Sc", 0.1372, 0.7085, 0.3314], ["O", 0.0611, 0.158, 0.4302], ["O", 0.4951, 0.3427, 0.56], ["O", 0.9055, 0.4802, 0.7666], ["Sc", 0.6093, 0.1924, 0.7448], ["O", 0.5394, 0.1405, 0.3332], ["O", 0.4931, 0.6315, 0.3727], ["O", 0.1011, 0.9447, 0.627], ["O", 0.2732, 0.9048, 0.3572], ["O", 0.1767, 0.4536, 0.666], ["O", 0.2243, 0.283, 0.7431], ["O", 0.4608, 0.2378, 0.7392], ["O", 0.2071, 0.0101, 0.7457], ["O", 0.9645, 0.521, 0.3249], ["O", 0.7171, 0.0782, 0.6459], ["O", 0.8921, 0.2758, 0.4371], ["O", 0.3582, 0.5396, 0.5858], ["O", 0.6054, 0.9533, 0.326], ["Zr", 0.1699, 0.8093, 0.7228], ["Sc", 0.6331, 0.6957, 0.674], ["O", 0.5361, 0.5681, 0.5052], ["O", 0.8294, 0.6458, 0.3827], ["Sc", 0.5173, 0.7076, 0.5492], ["O", 0.1861, 0.6744, 0.5707], ["O", 0.1906, 0.5997, 0.3906], ["Sc", 0.6693, 0.7297, 0.8022], ["Sc", 0.4371, 0.9498, 0.3033], ["Sc", 0.5791, 0.5698, 0.2965], ["H", 0.7766, 0.5488, 0.2336], ["H", 0.4357, 0.7819, 0.2321], ["H", 0.3767, 0.0618, 0.2136], ["H", 0.5823, 0.8869, 0.2489], ["H", 0.5215, 0.1712, 0.8574], ["H", 0.89, 0.5538, 0.888], ["H", 0.8532, 0.8384, 0.8863], ["H", 0.1195, 0.7336, 0.8337]]}, "structure_after_r2scan": {"lattice_angstrom": [[11.424, 0.0, 0.0], [-5.712, 9.894, 0.0], [0.0, 0.0, 23.877]], "sites_fractional": [["W", 0.1828, 0.673, 0.0534], ["Se", 0.849, 0.3382, 0.9852], ["Se", 0.8509, 0.3405, 0.1242], ["W", 0.3496, 0.0071, 0.0538], ["Se", 0.0173, 0.6764, 0.9848], ["Se", 0.0174, 0.6733, 0.1245], ["W", 0.1839, 0.174, 0.0543], ["Se", 0.8514, 0.8414, 0.9854], ["Se", 0.8494, 0.8404, 0.1243], ["W", 0.3501, 0.5067, 0.0536], ["Se", 0.0182, 0.1737, 0.9841], ["Se", 0.0175, 0.1742, 0.1246], ["W", 0.5175, 0.8407, 0.0536], ["Se", 0.1828, 0.5061, 0.9834], ["Se", 0.1841, 0.5072, 0.1238], ["W", 0.5165, 0.3401, 0.0539], ["Se", 0.1833, 0.0071, 0.984], ["Se", 0.1838, 0.008, 0.1244], ["W", 0.6829, 0.6733, 0.0539], ["Se", 0.35, 0.3395, 0.9837], ["Se", 0.3507, 0.3412, 0.1241], ["W", 0.8511, 0.0087, 0.0542], ["Se", 0.5169, 0.6736, 0.9836], ["Se", 0.5164, 0.6736, 0.1237], ["W", 0.6834, 0.1725, 0.0547], ["Se", 0.3502, 0.8407, 0.9835], ["Se", 0.3486, 0.8391, 0.1226], ["W", 0.8509, 0.5075, 0.054], ["Se", 0.5176, 0.1734, 0.9845], ["Se", 0.5166, 0.1737, 0.1241], ["W", 0.018, 0.8413, 0.0551], ["Se", 0.6838, 0.5067, 0.9838], ["Se", 0.6835, 0.5072, 0.1234], ["W", 0.0175, 0.3398, 0.0541], ["Se", 0.6844, 0.0077, 0.9837], ["Se", 0.6843, 0.0066, 0.1239], ["O", 0.2326, 0.0399, 0.5225], ["Sc", 0.9012, 0.95, 0.4526], ["O", 0.4002, 0.7424, 0.4886], ["O", 0.1319, 0.1066, 0.8377], ["O", 0.7407, 0.5358, 0.4834], ["Zr", 0.3234, 0.5066, 0.7902], ["O", 0.0385, 0.0319, 0.2964], ["O", 0.3993, 0.9529, 0.5552], ["Sc", 0.4956, 0.2929, 0.6586], ["O", 0.2655, 0.697, 0.7382], ["Sc", 0.2683, 0.6614, 0.6462], ["O", 0.1734, 0.7857, 0.4731], ["O", 0.9395, 0.2266, 0.8637], ["Zr", 0.328, 0.2062, 0.8055], ["O", 0.802, 0.8867, 0.6543], ["Sc", 0.9686, 0.5618, 0.5965], ["Sc", 0.2289, 0.9646, 0.4342], ["Zr", 0.8766, 0.3513, 0.8347], ["O", 0.1512, 0.8207, 0.8161], ["O", 0.2765, 0.1391, 0.3709], ["O", 0.1606, 0.3607, 0.3474], ["O", 0.6899, 0.6259, 0.7438], ["O", 0.722, 0.7804, 0.4444], ["O", 0.7011, 0.3205, 0.402], ["Zr", 0.5213, 0.9574, 0.4882], ["O", 0.9757, 0.5311, 0.4524], ["O", 0.8996, 0.228, 0.7485], ["O", 0.3794, 0.3964, 0.8316], ["O", 0.7044, 0.5025, 0.2655], ["O", 0.5184, 0.1538, 0.6183], ["Sc", 0.9903, 0.1465, 0.3395], ["Sc", 0.1978, 0.8591, 0.5681], ["Sc", 0.1266, 0.0898, 0.5723], ["O", 0.6684, 0.8541, 0.7468], ["O", 0.5108, 0.9953, 0.727], ["Sc", 0.4694, 0.8082, 0.7454], ["O", 0.7108, 0.7551, 0.3085], ["O", 0.8788, 0.2327, 0.3289], ["Sc", 0.4915, 0.9659, 0.6357], ["O", 0.9776, 0.7273, 0.5488], ["Sc", 0.245, 0.2865, 0.4063], ["O", 0.2253, 0.4281, 0.4623], ["O", 0.6531, 0.9914, 0.429], ["Sc", 0.1931, 0.0026, 0.3031], ["O", 0.5421, 0.4899, 0.6476], ["O", 0.9698, 0.0318, 0.7526], ["O", 0.1178, 0.4273, 0.7956], ["Zr", 0.6642, 0.5223, 0.5642], ["Sc", 0.3404, 0.4293, 0.6597], ["Sc", 0.0259, 0.2746, 0.4875], ["Zr", 0.0437, 0.3177, 0.6058], ["O", 0.4348, 0.0724, 0.4507], ["O", 0.4799, 0.7806, 0.6528], ["Sc", 0.7898, 0.3585, 0.4793], ["Sc", 0.1348, 0.1015, 0.6936], ["O", 0.3305, 0.0088, 0.2478], ["Sc", 0.0184, 0.4412, 0.7203], ["O", 0.4239, 0.1494, 0.8558], ["O", 0.688, 0.3397, 0.6848], ["O", 0.8216, 0.6132, 0.6341], ["O", 0.9298, 0.5117, 0.8837], ["O", 0.9994, 0.1378, 0.6429], ["Sc", 0.9445, 0.6859, 0.4615], ["O", 0.9321, 0.9663, 0.5415], ["Sc", 0.6473, 0.8389, 0.3731], ["Sc", 0.0025, 0.4097, 0.3764], ["O", 0.2821, 0.8585, 0.6515], ["O", 0.8435, 0.8114, 0.8458], ["Zr", 0.0419, 0.2104, 0.8015], ["Sc", 0.4493, 0.1547, 0.5332], ["Sc", 0.7698, 0.4753, 0.3424], ["O", 0.2956, 0.7165, 0.2943], ["Sc", 0.6277, 0.5812, 0.4296], ["Sc", 0.3533, 0.4001, 0.5198], ["O", 0.158, 0.2697, 0.5498], ["O", 0.4261, 0.5785, 0.7178], ["O", 0.5058, 0.8783, 0.2264], ["Zr", 0.1888, 0.6089, 0.4829], ["O", 0.9204, 0.3745, 0.6418], ["O", 0.0553, 0.6229, 0.6757], ["Sc", 0.7004, 0.1377, 0.3684], ["O", 0.4702, 0.6912, 0.8174], ["O", 0.8801, 0.1933, 0.5542], ["Sc", 0.7967, 0.0055, 0.5866], ["Sc", 0.4874, 0.2356, 0.3904], ["O", 0.639, 0.1787, 0.5195], ["O", 0.0173, 0.8798, 0.4238], ["Sc", 0.816, 0.0326, 0.7089], ["Sc", 0.8982, 0.8078, 0.6062], ["O", 0.8522, 0.971, 0.3725], ["O", 0.0453, 0.8047, 0.3004], ["Sc", 0.8249, 0.571, 0.717], ["O", 0.6829, 0.7088, 0.5847], ["O", 0.9712, 0.7669, 0.7359], ["Sc", 0.7286, 0.2493, 0.608], ["O", 0.6844, 0.2391, 0.8233], ["O", 0.6173, 0.914, 0.5501], ["Zr", 0.3145, 0.5668, 0.3309], ["O", 0.397, 0.3109, 0.4555], ["O", 0.3983, 0.5249, 0.2684], ["O", 0.0564, 0.4417, 0.5365], ["Sc", 0.9003, 0.8294, 0.3354], ["O", 0.7847, 0.4237, 0.5634], ["O", 0.2849, 0.2298, 0.6401], ["Sc", 0.031, 0.9134, 0.8008], ["O", 0.5646, 0.4371, 0.3609], ["Sc", 0.1338, 0.7059, 0.3323], ["O", 0.0568, 0.1543, 0.431], ["O", 0.4917, 0.3406, 0.5614], ["O", 0.8963, 0.4755, 0.7671], ["Sc", 0.6071, 0.1953, 0.7475], ["O", 0.5331, 0.1356, 0.3342], ["O", 0.4883, 0.6299, 0.373], ["O", 0.095, 0.9433, 0.6283], ["O", 0.2693, 0.9019, 0.358], ["O", 0.1712, 0.4521, 0.6667], ["O", 0.22, 0.2833, 0.744], ["O", 0.4567, 0.2375, 0.7402], ["O", 0.2014, 0.0091, 0.7463], ["O", 0.9602, 0.519, 0.3268], ["O", 0.7116, 0.0765, 0.6461], ["O", 0.8883, 0.2726, 0.4381], ["O", 0.3569, 0.5399, 0.5875], ["O", 0.6029, 0.9515, 0.3246], ["Zr", 0.165, 0.8079, 0.7246], ["Sc", 0.6253, 0.6938, 0.675], ["O", 0.5314, 0.5637, 0.5051], ["O", 0.8247, 0.6435, 0.384], ["Sc", 0.5133, 0.7047, 0.5485], ["O", 0.1807, 0.6722, 0.5723], ["O", 0.1868, 0.5963, 0.3916], ["Sc", 0.6623, 0.7258, 0.8034], ["Sc", 0.4322, 0.945, 0.3026], ["Sc", 0.5724, 0.5638, 0.2972], ["H", 0.7599, 0.5324, 0.2325], ["H", 0.4388, 0.7827, 0.2277], ["H", 0.3664, 0.0501, 0.2121], ["H", 0.5817, 0.8882, 0.2489], ["H", 0.5179, 0.1725, 0.8592], ["H", 0.8972, 0.5742, 0.8791], ["H", 0.8495, 0.8324, 0.8856], ["H", 0.1231, 0.7397, 0.8379]]}, "definitions": "The barrier for holes is the channel's valence edge less the insulator's, and that for electrons is the insulator's conduction edge less the channel's. By our own rule, the glass's valence edge passes over one filled level for every 20 anions, which in oxides usually puts it 0.2 to 0.7 eV under the highest, and with nitrogen can put it further. Its conduction edge passes over up to as many empty levels that are spread over fewer than ten atoms.", "run_times": ["r²SCAN and HSE06 on the channel in our DFT code, 2 runs (3 to 12 atoms): 24 to 45 s each on 16 vCPUs (AMD EPYC, Intel Xeon).", "melt, quench and vibrations of the glass with PET-MAD, 6 runs (104 atoms): 4,457 to 4,699 s each on 4 vCPUs (AMD EPYC).", "r²SCAN relaxation of the glass in our DFT code, 6 runs (104 atoms): 127 to 470 s each on 16 vCPUs (AMD EPYC, Intel Xeon).", "levels of the glass in our DFT code, once with HSE06 and twice with dielectric-dependent PBE0, 6 runs (104 atoms): 220 to 714 s each on 16 vCPUs (AMD EPYC, Intel Xeon).", "melt and quench of the film with PET-MAD, 16 runs (142 atoms): 1,875 to 2,496 s each on 4 vCPUs (AMD EPYC).", "relaxation of the sheet on the film with PET-MAD and D3, 16 runs (178 atoms): 267 to 753 s each on 4 vCPUs (AMD EPYC, Intel Xeon).", "r²SCAN+rVV10 relaxation of the stack in our DFT code, 16 runs (178 atoms): 90 to 401 s each on 16 vCPUs (AMD EPYC, Intel Xeon)."]}